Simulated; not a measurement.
{"formula": "MgIr3(SO4)6", "space_group": "R3", "property": "Mössbauer parameters", "of": {"nucleus": "193Ir"}, "method": {"name": "r²SCAN", "program": "dft", "known_error": "These runs use the DFT code's usual PAW data, as the ground state did."}, "notes": ["The hyperfine field rests on the calculated magnetic order, leaves out its orbital and dipolar parts, which can be as large, and isn't given as a value. It has hardly been tested at this nucleus, and may be several times off.", "Spin–orbit coupling is left out, which can move the gradients at and beside Ir. In our tests it moved some heavy elements' by next to nothing, and Bi's in Bi₂Se₃ by over half.", "The gradients are those of the magnetic state, whose order, uneven filling of the orbitals or slight distortion can give a site a gradient or an asymmetry that the structure's symmetry forbids.", "The gradient at Ir depends on how its open d shell is filled, which spin–orbit coupling, left out here, can change. In our tests on four salts of Fe with nearly degenerate d orbitals, the splittings were mostly 1.6 to 3 times too large.", "The remaining notes are on the crystal's structure and ground state.", "Without a U, r²SCAN can turn an insulating oxide or halide with moments into a metal.", "r²SCAN can give a metal moments that are too large, or that the real one lacks, and can choose the wrong order."], "caution": "The crystal's structure or ground state is in some doubt; see the notes after the results.", "structure": {"cell": {"a": 8.137, "c": 22.335}, "sites": [["Mg", "3a", 0, 0, 0.0001], ["Ir", "3a", 0, 0, 0.2063], ["Ir", "3a", 0, 0, 0.5128], ["Ir", "3a", 0, 0, 0.714], ["S", "9b", 0.0006, 0.2966, 0.6075], ["S", "9b", 0.043, 0.6683, 0.7764], ["O", "9b", 0.0102, 0.8041, 0.0545], ["O", "9b", 0.0558, 0.2218, 0.9443], ["O", "9b", 0.0947, 0.2355, 0.5613], ["O", "9b", 0.0955, 0.535, 0.9259], ["O", "9b", 0.1184, 0.4555, 0.333], ["O", "9b", 0.1685, 0.7185, 0.4372], ["O", "9b", 0.1866, 0.7627, 0.8253], ["O", "9b", 0.1967, 0.762, 0.1267]], "relaxed_in": "r²SCAN", "starting_structure": "a guess, made by putting other elements into another crystal's structure, and relaxing or resizing it with learned potentials"}, "values": {"sites": {"Ir1": {"isomer_shift_mm_per_s": -2.64, "quadrupole_splitting_mm_per_s": 0.33, "Vzz_1e21_V_per_m2": 2.14, "asymmetry": 0, "Vzz_axis": "along c", "contact_hyperfine_field_T": null}, "Ir2": {"isomer_shift_mm_per_s": -2.15, "quadrupole_splitting_mm_per_s": 3.08, "Vzz_1e21_V_per_m2": 20.0, "asymmetry": 0, "Vzz_axis": "along c", "contact_hyperfine_field_T": null}, "Ir3": {"isomer_shift_mm_per_s": -2.78, "quadrupole_splitting_mm_per_s": 1.42, "Vzz_1e21_V_per_m2": 9.23, "asymmetry": 0, "Vzz_axis": "along c", "contact_hyperfine_field_T": null}}, "mean_isomer_shift_mm_per_s": -2.52}, "ground_state": {"method": "r²SCAN", "program": "dft", "energy_above_hull_meV_per_atom": 0, "magnetic_order": "ferromagnetic"}, "notes_on_the_results": {"notes": ["The parameters are for atoms at rest. Velocities are for the γ ray of 73 keV. The splitting has the sign of eQVzz, for the ground level's tabulated quadrupole moment Q of +751 mb (Stone, IAEA, INDC(NDS)-0833, 2021). A site's number counts its element's sites in the structure's order.", "At Ir1 the calculation gives a contact hyperfine field of −5.5 T, counted as positive along the crystal's net spin moment.", "At Ir2 the calculation gives a contact hyperfine field of −18.9 T, counted as positive along the crystal's net spin moment.", "At Ir3 the calculation gives a contact hyperfine field of −5.9 T, counted as positive along the crystal's net spin moment.", "By Löwdin's projections in the DFT code, Ir1's d orbitals hold 7.18 electrons, and dxy + dx²−y² − (dxz + dyz)/2 − dz² is −0.02, with z along the axis of Vzz; Ir2's d orbitals hold 7.05 electrons, and dxy + dx²−y² − (dxz + dyz)/2 − dz² is +0.22, with z along the axis of Vzz; Ir3's d orbitals hold 7.15 electrons, and dxy + dx²−y² − (dxz + dyz)/2 − dz² is +0.12, with z along the axis of Vzz. These counts move charge from anions to cations, so they compare only between sites with like neighbours, and to about 0.03 electron. A positive imbalance makes Vzz more positive, but uneven p orbitals, which aren't counted, often outweigh it.", "The isomer shift is against Ir metal, from the density at the nucleus by a straight line that is fitted to the measured shifts of 7 sites. So few sites make the known error itself unsure, and five of them are complex ions, which we calculated in salts of our own choice.", "The remaining notes are on the crystal's structure and ground state.", "The Ir ions lie on a symmetry axis and, by a rough count from the net moment, may have their d level partly filled. Uniform strains that split it led to no clearly lower state, but no run started from a Jahn–Teller distortion that alternates from ion to ion. So r²SCAN could have missed a gap that needs such a distortion, or an order of the orbitals or charges.", "The ground state's Fermi level lies less than 0.1 eV below a gap of about 2.4 eV, with 1 hole between them for every 34 atoms. A functional without exact exchange, or a high symmetry, can spread out a carrier that the real crystal traps."]}, "run_times": {"this_property": ["r²SCAN single point with electric field gradients (34 atoms, 320 k-points, spin-polarised): 5.0 min on 16 vCPUs (Intel Xeon).", "r²SCAN single point with electric field gradients on a coarser k-mesh as a check (34 atoms, 5×5×5 k-mesh, spin-polarised): 1.7 min on 16 vCPUs (Intel Xeon).", "r²SCAN single point (34 atoms, 6×6×6 k-mesh, spin-polarised): 2.9 min on 16 vCPUs (AMD EPYC).", "Together these used 2.5 vCPU-hours."]}}